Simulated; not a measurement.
{"formula": "Rb3PaO4", "space_group": "Cmmm", "property": "spin–orbit splittings at the band edges", "method": {"name": "r²SCAN with spin–orbit coupling", "program": "dft", "known_error": "In our tests on 11 semiconductors with no atom heavier than tellurium, r²SCAN's split-off energies were typically 5% under the measured ones (in Carrier and Wei, arXiv:cond-mat/0403409), while its gaps are usually too narrow, and its spin splittings have had only one test against measurement (Sakano et al., arXiv:1205.3005)."}, "notes": ["The bands, and so the gap, were made self-consistent with spin–orbit coupling, with no atom moved.", "The crystal has an inversion, which with time reversal keeps every level twofold, so no band's spins are split.", "The remaining notes are on the crystal's structure and ground state.", "Few compounds of Pa have been made, so a missing competing phase is likelier than usual.", "Where empty 5f levels set the gap, that in r²SCAN can be far narrower than a hybrid functional's, and we haven't tested it against measurement.", "With spin–orbit coupling a gap in r²SCAN is usually too narrow, so it needn't be nearer the real one than the gap without."], "caution": "The crystal's structure or ground state is in some doubt; see the notes after the results.", "values": {"r²SCAN_gap_without_the_coupling_eV": 2.92, "r²SCAN_gap_with_the_coupling_eV": 2.8, "valence_top_at": "Γ", "conduction_bottom_at": "Γ", "valence_spin_splitting_meV": 0, "valence_spin_splitting_coefficient_α_eV_Å": 0, "conduction_spin_splitting_meV": 0, "conduction_spin_splitting_coefficient_α_eV_Å": 0}, "structure": {"cell": {"a": 7.66, "b": 11.605, "c": 3.668}, "sites": [["Rb", "2a", 0, 0, 0], ["Rb", "4f", 0.25, 0.25, 0.5], ["Pa", "2b", 0.5, 0, 0], ["O", "4h", 0.3088, 0, 0.5], ["O", "4i", 0, 0.3253, 0]], "relaxed_in": "r²SCAN", "starting_structure": "a calculated one from the Alexandria database"}, "ground_state": {"method": "r²SCAN", "program": "dft", "energy_above_hull_meV_per_atom": 36, "magnetic_order": "none"}, "notes_on_the_results": {"notes": ["Without the coupling, neither edge is a threefold level that lies clear of the other bands, so no split-off energy is given.", "The remaining notes are on the crystal's structure and ground state.", "The crystal lies 36 meV per atom above another structure of this formula, one built by analogy with a form of Rb₃PuO₄, in space group P2/c."]}, "run_times": {"this_property": ["r²SCAN+SOC single point with band energies (8 atoms, 54 k-points, with a search for the band edges over many further k-points): 8 s on 16 vCPUs (Intel Xeon)."]}}